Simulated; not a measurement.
{"formula": "Cs2LiInP2", "space_group": "Ibam", "property": "band gap", "method": {"name": "HSE06, without phonons or spin–orbit coupling, but for the values that name the coupling", "program": "dft", "known_error": "In our tests on 150 semiconductors to which it gave 1 to 4 eV, HSE06 missed the measured gap by 0.3 eV on average, and was up to about 1 eV too narrow in ionic ones."}, "notes": ["Coordinates of k are in the reciprocal axes of the conventional cell."], "caution": "The crystal's structure or ground state is in some doubt; see the notes after the results.", "values": {"band_gap_eV": 1.9, "gap_type": "indirect", "valence_top_at": "zone-boundary point k = (0, 1, 0)", "conduction_bottom_at": "Γ", "least_direct_gap_eV": 1.97, "least_direct_gap_at": "Γ", "band_gap_with_spin_orbit_eV": 1.89}, "structure": {"cell": {"a": 6.434, "b": 16.473, "c": 6.501}, "sites": [["Cs", "8j", 0.2307, 0.1764, 0], ["Li", "4a", 0, 0, 0.25], ["In", "4b", 0.5, 0, 0.25], ["P", "8j", 0.2355, 0.4152, 0]], "relaxed_in": "r²SCAN+rVV10", "starting_structure": "a calculated one, made by putting other elements into a structure from the Materials Project or the Crystallography Open Database and relaxing it with the learned potential PET-OMat"}, "ground_state": {"method": "r²SCAN+rVV10", "program": "dft", "energy_above_hull_meV_per_atom": 0, "band_gap_eV": 1.46, "magnetic_order": "none"}, "notes_on_the_results": {"notes": ["The gap with spin–orbit coupling is HSE06's, less the 0.01 eV that the coupling takes from the gap in r²SCAN on this structure.", "The remaining notes are on the crystal's structure and ground state.", "The crystal's strongest bonds, judged by their lengths, formed layers before its relaxation, and now form a three-dimensional network."]}, "run_times": {"this_property": ["HSE06 single point with band energies (12 atoms, 48 k-points, bands at 3 k-points): 21 s on 16 vCPUs (Intel Xeon).", "r²SCAN single point, 2 runs (12 atoms): 8 s (32 k-points) and 14 s (120 k-points) on 4 vCPUs (AMD EPYC).", "r²SCAN single point with band energies (12 atoms, 32 k-points, bands at 60 k-points): 10 s on 16 vCPUs (AMD EPYC).", "r²SCAN single point with band energies (12 atoms, 32 k-points, bands at 16 k-points): 11 s on 4 vCPUs (AMD EPYC).", "r²SCAN+SOC single point with band energies (12 atoms, 32 k-points, with a search for the band edges over many further k-points): 23 s on 16 vCPUs (AMD EPYC).", "Together these used 17 vCPU-minutes.", "Of these, the runs added for a study of the band edges with spin–orbit coupling (methods run: r²SCAN, r²SCAN+SOC) used 11 vCPU-minutes.", "A calculation may also rest on runs that weren't added for it."]}}